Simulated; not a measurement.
{"formula": "Sr3Ce(CO3)3(PO4)", "space_group": "R3m", "property": "refractive index and optical absorption", "method": {"name": "r²SCAN+U by independent particles, moved to HSE06's gap, without excitons, local fields, phonons or spin–orbit coupling", "program": "dft", "known_error": "We have no test on magnets, and in our tests on 54 other crystals with direct gaps over 1.2 eV, it missed the refractive index measured below the gap by 3% on average."}, "notes": ["Spin–orbit coupling, which is left out, splits a partly filled f shell, and may change the gap and this spectrum markedly.", "The onsets share the error of HSE06's gap. We have no test on such magnets, and in our tests on 44 magnetic insulators of 3d metals HSE06 missed the measured gap by 0.7 eV on average.", "Coordinates of k are in the reciprocal axes of the conventional cell.", "The remaining notes are on the crystal's structure and ground state.", "In our tests on UO₂, CeO₂ and CeF₃, the gap in r²SCAN+U was about 1 to 3 eV too narrow (against the measured gaps in Chen and Kaltsoyannis, J. Phys. Chem. C 126, 11426, 2022; Lukens et al., Chemical Science, 2023; and Itoh et al., Journal of Luminescence, 2009).", "r²SCAN+U can choose the wrong magnetic order, or give one to a crystal that really has none."], "caution": "Some of these results are doubtful; see the notes after them.", "structure": {"cell": {"a": 10.078, "c": 9.242}, "sites": [["Sr", "9b", 0.1493, 0.8507, 0], ["Ce", "3a", 0, 0, 0.6248], ["C", "9b", 0.167, 0.833, 0.5248], ["P", "3a", 0, 0, 0.201], ["O", "3a", 0, 0, 0.366], ["O", "9b", 0.2389, 0.7611, 0.4969], ["O", "9b", 0.2506, 0.7494, 0.8092], ["O", "18c", 0.0208, 0.2617, 0.5438]], "relaxed_in": "r²SCAN+U (U = 1 eV on Ce)", "starting_structure": "a calculated one from the Materials Project"}, "values": {"refractive_index_at_long_wavelengths": 1.63, "electronic_permittivity": 2.66, "refractive_index_at_589_nm": 1.64, "refractive_index_at_589_nm_by_polarisation": {"across c": 1.67, "along c": 1.58}, "birefringence_at_long_wavelengths": 0.086, "birefringence_at_589_nm": 0.09, "abbe_number": 85, "onset_of_direct_absorption_at_1_per_μm_eV": 6.76, "onset_above_band_gap_eV": 2.01, "onset_of_direct_absorption_at_10_per_μm_eV": 8.21, "direct_absorption_at_589_nm_per_μm": 0, "efficiency_of_an_ideal_solar_cell_0.5_μm_thick_by_direct_absorption_percent": 0.0}, "measured": ["Measured: refractive index 1.708 (daqingshanite-(Ce), trigonal, single crystal, at 589 nm, in the basal plane).", "Measured: refractive index 1.609 (daqingshanite-(Ce), trigonal, single crystal, at 589 nm, along c)."], "ground_state": {"method": "r²SCAN+U", "program": "dft", "energy_above_hull_meV_per_atom": 5, "magnetic_order": "ferromagnetic", "kind_of_order_is_decided_in_this_method": false}, "notes_on_the_results": {"notes": ["Every transition is moved up by 2.72 eV, which makes the least direct gap 4.75 eV, as in HSE06. That is also its band gap.", "The transition across r²SCAN+U's least direct gap, at the zone-boundary point k = (0, 1, 0.5), is forbidden or nearly so: its Kane energy 2|p|²/m is under 0.01 eV. No transition at that point up to 3.0 eV higher has a mean Kane energy of 1 eV.", "Direct absorption that is under 1 per μm, but can still matter in a thick piece, begins at the least direct gap of 4.75 eV.", "Some polarisation reaches 1 per μm at 6.74 eV, and at 7.34 eV all of them do, a spread of 0.59 eV. By axis, it is first reached at 6.74 eV across c and 7.34 eV along c. In between, the strongest absorption falls back to 0.89 per μm, at 7.28 eV.", "Up to 12 eV, the mean ε₂, smoothed by 0.1 eV, has peaks of 0.61 at 8.3 eV and 4.7 at 10.4 eV.", "The shift exceeds the gap that it corrects, so the strength of the absorption near the edge is uncertain. Where that absorption is strong, the index is uncertain too, even at long wavelengths. In a magnet one shift for all transitions is crude, and those within an ion's own shell, which colour many such crystals, are missing. r²SCAN+U misplaces the f levels of Ce, so the transitions from or to them are unreliable.", "The remaining notes are on the crystal's structure and ground state.", "The magnetic order is undecided, since the lowest states are too close to rank with confidence."]}, "run_times": {"this_property": ["HSE06 single point with band energies (21 atoms, 28 k-points, bands at 3 k-points, spin-polarised): 3.8 min on 16 vCPUs (Intel Xeon).", "r²SCAN+U single point with independent-particle optics, 2 runs (21 atoms, 160 k-points, spin-polarised): 53 s (1 k-point for the optics, 57 empty bands) and 9.4 min (87 empty bands, k·p interpolation between the k-points) on 16 vCPUs (Intel Xeon).", "Together these used 3.8 vCPU-hours."]}}